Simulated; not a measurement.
{"formula": "RbBiBr4", "space_group": "C2/c", "property": "band gap", "method": {"name": "HSE06, without phonons or spin–orbit coupling, but for the values that name the coupling", "program": "dft", "known_error": "In our tests on 56 compounds of Tl, Pb or Bi, HSE06 without spin–orbit coupling missed the measured gap by 0.5 eV on average, and was usually too wide."}, "notes": ["HSE06's band edges were sought on its k-mesh, at points where the ground state's bands lie at or near their edges, and where its own levels pointed to a narrower gap. So a place that symmetry doesn't fix is usually taken from those bands, and is only rough.", "The change that spin–orbit coupling makes to the gap is from HSE06 made self-consistent with it.", "In our tests on 16 gaps under 4 eV, HSE06 with the coupling was 0.2 eV narrower than measured on average, and it can be 1 eV narrower in an ionic crystal.", "Coordinates of k are in the reciprocal axes of the conventional cell."], "caution": "The crystal's structure or ground state is in some doubt; see the notes after the results.", "structure": {"cell": {"a": 7.78, "b": 19.405, "c": 6.576, "beta": 107.85}, "sites": [["Rb", "4e", 0, 0.1859, 0.25], ["Bi", "4e", 0, 0.4295, 0.25], ["Br", "8f", 0.2231, 0.4518, 0.6809], ["Br", "8f", 0.2377, 0.33, 0.1946]], "relaxed_in": "r²SCAN+rVV10", "starting_structure": "a calculated one from the Alexandria database"}, "values": {"band_gap_eV": 4.07, "gap_type": "indirect, but nearly direct", "valence_top_at": "near k = (0.58, 0, −0.05)", "conduction_bottom_at": "near k = (0.3, 0, −0.53)", "least_direct_gap_eV": 4.1, "least_direct_gap_at": "near k = (0.53, 0, −0.09)", "band_gap_with_spin_orbit_eV": 2.94, "gap_type_with_spin_orbit": "indirect", "least_direct_gap_with_spin_orbit_eV": 3.0}, "ground_state": {"method": "r²SCAN+rVV10", "program": "dft", "energy_above_hull_meV_per_atom": 40, "band_gap_eV": 3.6, "band_gap_with_spin_orbit_eV": 2.53, "magnetic_order": "none"}, "notes_on_the_results": {"notes": ["The remaining notes are on the crystal's structure and ground state.", "The crystal's relaxation moved far from the starting structure."]}, "run_times": {"this_property": ["HSE06 single point with band energies, 2 runs (12 atoms): 19 s (12 k-points, bands at 3 k-points) and 34 s (15 k-points, bands at 11 k-points) on 16 vCPUs (Intel Xeon).", "HSE06+SOC single point with band energies (12 atoms, 12 k-points, bands at 3 k-points): 88 s on 16 vCPUs (Intel Xeon).", "Together these used 38 vCPU-minutes."]}}